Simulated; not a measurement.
{"formula": "NpRh3H", "space_group": "Pm-3m", "property": "Mössbauer parameters", "of": {"nucleus": "237Np"}, "method": {"name": "r²SCAN", "program": "dft", "known_error": "In our tests its isomer shifts missed 6 measured ones by 6 mm/s on average, of a range of 92."}, "notes": ["The parameters are for atoms at rest. They are calculated with harder PAW data than usual. Velocities are for the γ ray of 59.54 keV. The coupling is eQVzz, for the ground level's tabulated quadrupole moment Q of +3886 mb (Stone, IAEA, INDC(NDS)-0833, 2021).", "The isomer shift is against NpAl₂, from the density at the nucleus by a straight line that is fitted to the measured shifts of 6 sites. So few sites, of which only one is in a metal, make the known error itself unsure. The one of Np(VI) was missed by 16 mm/s when it was left out of the fit. We haven't compared this nucleus's calculated couplings with measured ones.", "Spin–orbit coupling is left out, which can move the gradients at and beside Np. In our tests it moved some heavy elements' by next to nothing, and Bi's in Bi₂Se₃ by over half.", "The gradients are those of the magnetic state, whose order, uneven filling of the orbitals or slight distortion can give a site a gradient or an asymmetry that the structure's symmetry forbids.", "The remaining notes are on the crystal's structure and ground state.", "A partly filled 5f shell has several states in r²SCAN, and a calculation can end in one that is up to 0.1 eV per atom above the lowest, with another gap and another ranking of the magnetic orders. In our tests, r²SCAN's volumes for metals with moments on uranium, plutonium or americium ran from 6% too small to 15% too large.", "The ground state's moments on neptunium are the spins alone, without the orbital moments that spin–orbit coupling brings. The real moments on neptunium, and their order, may be quite different, and in many such metals they vanish.", "DFT can miss strong correlation in the 5f bands of neptunium, so the real states at the Fermi level may be quite different.", "r²SCAN can give a metal moments that are too large, or that the real one lacks, and can choose the wrong order."], "caution": "The crystal's structure or ground state is in some doubt; see the notes after the results.", "structure": {"cell": {"a": 4.07}, "sites": [["Np", "1a", 0, 0, 0], ["Rh", "3c", 0, 0.5, 0.5], ["H", "1b", 0.5, 0.5, 0.5]], "relaxed_in": "r²SCAN", "starting_structure": "a calculated one from the Alexandria database"}, "values": {"sites": {"Np": {"isomer_shift_mm_per_s": -30, "quadrupole_coupling_mm_per_s": null}}}, "ground_state": {"method": "r²SCAN", "program": "dft", "energy_above_hull_meV_per_atom": 0, "magnetic_order": "antiferromagnetic", "kind_of_order_is_decided_in_this_method": false}, "notes_on_the_results": {"notes": ["At Np the calculation gives a quadrupole coupling eQVzz of −0.23 mm/s, from Vzz = −0.116 along ⟨100⟩ and η = 0 (a coarser mesh of k-points changes it by 0.03 mm/s), with Vzz in 10²¹ V/m².", "No quadrupole coupling is given as a value, since the f shell may be partly filled, and this calculation can't be relied on for which of its orbitals are filled.", "No hyperfine field is given, since at Np it usually comes mostly from the 5f electrons' orbital moment, which needs spin–orbit coupling.", "The structure's symmetry would allow no gradient at Np, but the magnetic order, or a distortion too slight to be shown, breaks that symmetry.", "The remaining notes are on the crystal's structure and ground state.", "In its magnetic order, a distortion strains the crystal by up to 0.2%, which is averaged out in the structure that is given.", "Its orders lie further apart than couplings of spins could put them, mostly by their fillings of the 5f orbitals, so the order is in doubt."]}, "run_times": {"this_property": ["r²SCAN single point with electric field gradients, 2 runs (10 atoms, spin-polarised, 800 eV cutoff): 1.9 min (1,408 k-points) and 4.1 min (2,744 k-points) on 16 vCPUs (Intel Xeon)."]}}